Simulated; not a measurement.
{"formula": "Nb5Ir", "space_group": "Cmmm", "property": "optical response and colour of a metal", "method": {"name": "r²SCAN", "program": "dft", "known_error": "In our tests on 21 metals, its reflectance near 633 nm missed the measured one by 4 percentage points in the median, but by 19 to 28 in copper, TiN and AuAl₂, and in an earlier test by 38 in VN."}, "notes": ["The spectrum is that of independent particles, without local fields or spin–orbit coupling. The free electrons' damping isn't calculated, but taken as 0.1 eV. The transitions between bands are smeared by 0.1 eV, and their lifetimes, which would smooth peaks and dips, are left out.", "A reflectance is a flat surface's at normal incidence, and the colour is that of its mirror reflection in daylight. They and ε are means over polarisations. The film is free-standing and has that mean ε, and the sunlight is AM1.5G. The sphere is far smaller than the wavelength, and a value for a range is a mean over photon energy.", "The lowest plasmon is taken as the first energy at which ε₁ rises through zero with an ε₂ under 2, or under 5 if that zero is sharp. The strongest peak of energy loss can lie far higher. Over 8 eV ε₁ often grazes zero, so the plasmon can be many eV wide, and another zero could have counted. Its energy hasn't been tested against measurement."], "caution": "The crystal's structure or ground state is in some doubt; see the notes after the results.", "structure": {"cell": {"a": 4.603, "b": 13.726, "c": 3.271}, "sites": [["Nb", "2a", 0, 0, 0], ["Nb", "4i", 0, 0.3357, 0], ["Nb", "4j", 0, 0.1643, 0.5], ["Ir", "2c", 0.5, 0, 0.5]], "relaxed_in": "r²SCAN", "starting_structure": "a calculated one from the Alexandria database"}, "values": {"unscreened_plasma_energy_of_free_electrons_eV": 5.95, "least_unscreened_plasma_energy_over_polarisations_eV": 5.61, "polarisation_of_plasmon_and_onset": "along c", "lowest_plasmon_eV": 11.64, "interband_onset_eV": null, "reflectance_percent": {"450 nm": 58, "550 nm": 68, "633 nm": 70, "650 nm": 70}, "permittivity_at_633_nm": {"ε1": -15, "ε2": 33}, "interband_ε2": {"0.5 eV": 106, "0.75 eV": 70, "1 eV": 55, "1.25 eV": 48, "1.5 eV": 45, "2 eV": 31, "3 eV": 17, "5 eV": 17}, "plasmonic_quality_−ε1/ε2_at_633_nm": 0.46, "colour_CIELAB": {"L*": 86, "a*": -1, "b*": 8, "C*": 8}, "sunlight_absorbed_by_an_opaque_piece_percent": 31, "daylight_through_a_10_nm_film_percent": 15, "width_of_hyperbolic_range_eV": 0.0, "absorption_of_a_small_sphere_in_water_um2_per_um3": {"400 to 700 nm": 12, "700 to 1350 nm": 2.9}, "mean_interband_ε2_from_800_to_2500_nm": 61}, "ground_state": {"method": "r²SCAN", "program": "dft", "energy_above_hull_meV_per_atom": 55, "magnetic_order": "none"}, "notes_on_the_results": {"notes": ["The free electrons' plasma energy is 5.95 eV (5.9 along a, 5.6 along b and 6.3 along c). The plasmon is given for light polarised along c, where the crystal conducts best. With the transitions between bands, the lowest plasmon lies at 11.64 eV, where that polarisation's ε₁ rises through zero and ε₂, with the free electrons' part, is 1.7.", "Up to 8 eV, the mean ε₂ of the transitions between bands has a local peak of 19 at 4.5 eV. For light polarised along c, the ε₂ of the transitions between bands is already over 1 at 0.3 eV, the lowest energy that is looked at, so no onset is given. A clear window, in which it stays under 1 just above the plasmon, is looked for only where the plasmon lies under 5 eV.", "At 633 nm, depending on the polarisation, it reflects 68% along a, 69% along b and 73% along c, a contrast of 4 points by the unrounded values.", "The absorption of a small sphere of it in water has no strong, clear peak between 0.5 and 5 eV, but rises to 31 μm² per μm³ by 5 eV. The sphere's plasmon needs ε₁ near −3.5 and a small ε₂.", "From 3.01 eV to 4.34 eV, ε₁ is negative for one polarisation and positive for another. But to count as hyperbolic it has to be larger in size than ε₂ in both, and no such range is 0.05 eV wide. Within that stretch it comes nearest at 3.84 eV, where ε is 3.2 + 16i along a, −2.3 + 16i along b and −2.8 + 14i along c.", "The remaining notes are on the crystal's structure and ground state.", "Another structure of this formula, one from Alexandria in space group Cmmm too but with its atoms arranged differently, lies 28 meV per atom below the crystal."]}, "run_times": {"this_property": ["r²SCAN single point with independent-particle optics (6 atoms, 560 k-points, 140-point k-mesh for the optics, 105 bands, k·p interpolation between the k-points): 1.7 min on 4 vCPUs (Intel Xeon)."]}}